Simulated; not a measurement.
{"formula": "MnSn(BO3)2", "space_group": "R-3", "property": "surface energy and band edges", "of": {"face": "(1 0 -1 4)", "termination": "O, with O at 0.13 Å and MnSnB2O2 at 0.87 Å beneath it as cut"}, "method": {"name": "r²SCAN+U (U = 1.7 eV on Mn) on a slab, with HSE06 for the band edges that are marked so", "program": "dft", "known_error": "Magnets with a gap are untested, and on ten faces of other crystals ionisation energies were on average 0.8 eV too low in r²SCAN and 0.4 eV off in HSE06, and up to 1.7 and 1.1 too low. No slab in those tests had a U."}, "notes": ["The slab was started in the crystal's magnetic order, and no other was tried at the face.", "The band edges are the crystal's own, and leave out the face's states in the gap.", "The moments are sizes, for each element's outermost atoms, however deep those lie. Each is within a sphere whose radius is about 0.4 of its atom's shortest bond, so a change in that bond at the face changes the value by that alone.", "The cut breaks 5.6 Mn–O (2.21 Å) and 5.6 Sn–O (2.07 Å) bonds per nm², for the two new faces together.", "With a U, the d or f electrons at a face may have several states, and no other was sought.", "The slab is bare and stoichiometric. A learned potential (PET-OMat) chose its cut and starting positions, from which r²SCAN+U relaxed it, with its middle held. A reconstruction may have been missed.", "The values leave out spin–orbit coupling.", "The remaining notes are on the crystal's structure and ground state.", "In our tests on oxides of divalent Mn or Ni, the gap in r²SCAN with a U was mostly too narrow, by up to 1.8 eV.", "r²SCAN+U can choose the wrong magnetic order, or give one to a crystal that really has none."], "structure": {"cell": {"a": 4.784, "c": 15.337}, "sites": [["Mn", "3a", 0, 0, 0], ["Sn", "3b", 0, 0, 0.5], ["B", "6c", 0, 0, 0.2449], ["O", "18f", 0.0132, 0.2941, 0.2459]], "relaxed_in": "r²SCAN+U (U = 1.7 eV on Mn)", "starting_structure": "a measured one from the Crystallography Open Database", "slab": {"atoms": 60, "thickness_A": 16.9, "surface_cell": {"a": 4.78, "b": 7.53, "gamma": 90.0}}}, "values": {"surface_energy_J_per_m2": 0.97, "ionisation_energy_eV": 6.76, "electron_affinity_eV": 3.63, "ionisation_energy_hse06_eV": 7.44, "electron_affinity_hse06_eV": 3.3, "gap_at_face_eV": 2.13, "filled_surface_states_above_valence_top_eV": 0.59, "empty_surface_states_below_conduction_bottom_eV": 0.41, "tensile_surface_stress_averaged_over_directions_N_per_m": 1.8, "outer_atoms_move_out_from_slab_middle_A": {"O": -0.1}, "moment_within_spheres_of_topmost_atoms_μB": {"Mn": 4.11}, "their_moment_within_spheres_in_the_crystal_μB": {"Mn": 4.33}}, "ground_state": {"method": "r²SCAN+U", "program": "dft", "energy_above_hull_meV_per_atom": 0, "magnetic_order": "antiferromagnetic"}, "run_times": {"this_property": ["The learned potential PET-OMat, first guess at the structure, which DFT may not use (20 atoms): 10 s on 4 vCPUs (Intel Xeon).", "The learned potential PET-OMat, screening and relaxations of candidate slabs, 4 runs: from 1.8 min (at most 96 atoms, 1 face) to 12 min (at most 200 atoms, 5 faces) on 16 vCPUs (Intel Xeon), summing to 19 min.", "r²SCAN+U relaxation in a fixed cell, 8 runs (spin-polarised, cell with vacuum): from 45 s (40 atoms, 12 k-points, 5 steps) to 2.0 min (60 atoms, 12 k-points, 6 steps) on 16 vCPUs (AMD EPYC), summing to 8.9 min.", "r²SCAN+U single point, 15 runs (spin-polarised): from 11 s (20 atoms, 75 k-points) to 87 s (80 atoms, 15 k-points, cell with vacuum) on 16 vCPUs (AMD EPYC), summing to 10 min.", "r²SCAN+U single point with band energies, 6 runs (spin-polarised): from 7 s (20 atoms, 36 k-points, bands at 1 k-point) to 3.7 min (80 atoms, 15 k-points, bands at 29 k-points, cell with vacuum) on 16 vCPUs (AMD EPYC), summing to 12 min.", "HSE06 single point with band energies (20 atoms, 36 k-points, bands at 3 k-points, spin-polarised): 26 s on 16 vCPUs (AMD EPYC).", "HSE06 single point, 4 runs (spin-polarised, cell with vacuum): from 9.0 min (40 atoms, 9 k-points) to 25 min (60 atoms, 6 k-points) on 16 vCPUs (AMD EPYC), summing to 64 min.", "Together these used 31 vCPU-hours.", "These runs were for 4 cuts of its faces together."]}}